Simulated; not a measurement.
{"step": "SiH2SiH* → SiH2* + SiH*", "face": "CoSi₂(110)", "about": "Part of a network of reactions for the thermal atomic layer deposition of CoSi2 on itself. The slab was cut from the crystal at rev-vdW-DF2's lattice (a = 5.349 Å), and is 7.6 Å thick, with its lowest 60% of atoms held and Co and Si outermost. In rev-vdW-DF2 its surface energy is 16% above that of the lowest face that was tried, (111), at chemical potentials midway between those of the film's equilibria with its two neighbouring solids. In rev-vdW-DF2's tests of this slab with Cl, CO and an adatom, a finer k-mesh than the energies' moved an energy of adsorption by up to 0.03 eV (1.8%), a wider cell (where the site was the same) by 0.02 eV (1.3%), and more held layers by 0.03 eV (1.8%), where the percentages are of those energies' mean size.", "method": "Plane-wave PAW DFT in our DFT code. rev-vdW-DF2 made the structures and vibrations, from starts that learned potentials proposed, and r²SCAN+rVV10, optB88-vdW and RPBE are single points on those structures. optB88-vdW is close kin to rev-vdW-DF2, so their agreement shows little, and RPBE has no dispersion, so it binds large fragments too weakly. A star marks what is adsorbed. Each fragment is alone in its cell on a clean face, where a film that grows is crowded and rough. Energies are electronic, with no zero-point energy unless they say so. The slab is Co30Si60, with its lowest 54 atoms held, in a cell of 1.21 nm² by 25 Å, with a dipole correction. Its k-mesh is 2×2 shifted for structures and 3×3 shifted for energies, which are extrapolated from a Gaussian smearing of 0.2 eV. Each energy had a search for lower electronic states. rev-vdW-DF2's also tested for a magnet, and the other methods have spin only where it found one. Wavenumbers are with the slab held still, so by the reduced mass the stretch of a bond to one of its atoms is too low, by up to about half where that atom is much the lighter. Reactants and products are each at their lowest found, and apart, from runs that aren't among those timed here. Atoms count as bonded within 1.22 times the sum of their covalent radii plus 0.1 Å, and hollows of different stacking aren't told apart.", "search": "The learned potential PET-MAD began 18 scans and 40 guesses with the bonds half made, and refined the lowest, which it also tried at 24 other places. Another learned potential climbed from 32 copies of the lowest tops. A second search began from a low pose of SiH2SiH* that DFT had relaxed, and DFT also tried pulling that apart. DFT tried 2 of the lowest paths, and a lower one may exist. Moves between sites and conformers are taken to be faster than the step. One calculator jumped between all these structures, which is the likely cause of any warning on its trajectory's energy.", "known_errors": ["Against 15 barriers of small molecules on Ru, Rh, Ir and NiAl, derived from measurements (three are those of functionals that match molecular beams, one of them RPBE), the mean absolute error was 0.41 eV (46% of the mean size) in rev-vdW-DF2, 0.50 (55%) in r²SCAN+rVV10, 0.35 (39%) in optB88-vdW and 0.16 (18%) in RPBE. On average rev-vdW-DF2 put the 7 from the gas 0.56 eV (77%) too low, the 5 splittings on the surface 0.29 eV (31%) too low and the 3 recombinations 0.28 eV (22%) too high. In rev-vdW-DF2, 29 differences between them of over 0.2 eV (0.87 on average) were 58% off, and 86% had the right sign. So rev-vdW-DF2 missed our pass mark (0.2 eV and 25%, with differences under 50% off and 85% right in sign). RPBE met it. Trends between faces are barely tested. No measured case had a halogen, a precursor or a large ligand, or was on Mo or a silicide.", "A random 162 steps were searched again on PET-MAD alone, about three times as hard and from another seed. In rev-vdW-DF2 its top was over 0.1 eV lower (about 14% of a typical barrier) in 24, and that much higher in 11. Only 10 of the lower ones were converged saddles that lead to the products, and those were at most 0.5 eV lower.", "As a test of the program alone, VASP made r²SCAN+rVV10 single points on the same structures for 1099 steps of smaller fragments without spin. Its barriers differed from our DFT code's by a mean 0.004 eV (0.6% of their mean size), and by at most 0.03."], "outcome": "On the lowest proposed path DFT found no saddle, and its start relaxed straight to the products. The top is no stationary point: DFT relaxed it with its reacting coordinates held where PET-MAD's path was highest, and with springs on any other bond within the adsorbate that was about to part.", "top_above_the_reactants_eV": {"r²SCAN+rVV10": 0.86, "optB88-vdW": 0.7, "RPBE": 0.72}, "reaction_energy_eV": {"rev-vdW-DF2": 0.08, "r²SCAN+rVV10": -0.08, "optB88-vdW": 0.24, "RPBE": -0.01, "range": "0.32 eV, 312% of their mean size (0.32 eV without RPBE)", "signs": "differ"}, "rates": {"about": "By transition-state theory, at kT/h over the highest in free energy of the top and the two sides, with no tunnelling, diffusion or count of equivalent paths. Where two fragments meet, a constant is per site, and is to be multiplied by both coverages. The adsorbate's atoms vibrate harmonically on a rigid slab, with imaginary modes and those under 50 cm⁻¹ raised to that, which understates the entropy of what is loosely bound.", "°C": [200, 300, 400], "forward": {"rev-vdW-DF2_zero_point_change_to_the_top_eV": -0.02, "rev-vdW-DF2_prefactor_over_the_top_at_300_°C_per_s": "1.4e+13", "log10_rate_constant_per_s": {"rev-vdW-DF2": [5.2, 6.6, 7.6], "r²SCAN+rVV10": [4.1, 5.7, 6.9], "optB88-vdW": [5.8, 7.1, 8.0], "RPBE": [5.6, 7.0, 7.9], "range": [1.7, 1.4, 1.1], "range_without_RPBE": [1.7, 1.4, 1.1]}}, "backward": {"rev-vdW-DF2_zero_point_change_to_the_top_eV": 0.0, "rev-vdW-DF2_prefactor_over_the_top_at_300_°C_per_s": "1.0e+13", "log10_rate_constant_per_s": {"rev-vdW-DF2": [5.8, 7.1, 8.0], "r²SCAN+rVV10": [3.0, 4.8, 6.1], "optB88-vdW": [8.1, 9.0, 9.6], "RPBE": [5.2, 6.6, 7.6], "range": [5.1, 4.2, 3.5], "range_without_RPBE": [5.1, 4.2, 3.5]}}}, "in_rev-vdW-DF2": {"apart": {"SiH2SiH*": "Si to 1 Co and 2 Si; Si to 1 Co and 1 Si; H to 1 Co", "SiH2*": "Si to 1 Co and 2 Si; H to 1 Co", "SiH*": "Si to 2 Co and 4 Si"}, "along_the_path": {"top": {"eV_against_the_top_on_the_structures_mesh": 0.0, "parting_Si1–Si3_Å": 2.33, "bonded": "Si to 1 Co and 2 Si; Si to 1 Co and 1 Si"}, "after": {"eV_against_the_top_on_the_structures_mesh": -0.57, "parting_Si1–Si3_Å": 3.85, "bonded": "Si to 2 Co and 4 Si; Si to 1 Co and 2 Si"}}, "at_the_top": {"bonds_to_the_slab_Å": {"Si1–Co(s)": [2.23], "Si1–Si(s)": [2.39, 2.67], "Si3–Co(s)": [2.35], "Si3–Si(s)": [2.5]}, "own_bonds_Å": {"Si1–H2": 1.49, "Si1–Si3": 2.33, "Si3–H4": 1.5, "Si3–H5": 1.49}, "bader_charge_e": 0.21, "bader_charges_e": {"Si1": 0.7, "H2": -0.59, "Si3": 1.34, "H4": -0.6, "H5": -0.64}, "work_function_eV": {"clean": 5.09, "with_it": 4.82}, "d_band_centre_of_the_bonded_atoms_when_clean_eV": -1.17, "largest_move_of_a_slab_atom_Å": 0.15, "wavenumbers_cm-1": "10i 101 117 214 315 371 418 434 456 472 530 880 2095 2142 2144", "structure_Å": "Si1 0.00 0.00 1.68; H2 0.75 0.68 2.77; Si3 -1.94 -1.21 2.12; H4 -1.32 -2.41 2.78; H5 -3.11 -0.76 2.93; Co(s) -1.50 -0.20 0.05; Si(s) -0.70 1.99 0.04; Si(s) 0.60 -1.67 0.07; Si(s) -2.01 -2.49 -0.02"}}, "notes": ["Another path has a saddle in rev-vdW-DF2, at +0.32 eV from this top."], "run_times": ["a search for a fragment's poses with the learned potential PET-MAD (95 atoms): 264 s on 16 vCPUs (AMD EPYC).", "a search for a step's saddles with the learned potential PET-MAD, 2 runs (95 atoms): 1,203 to 3,685 s each on 16 vCPUs (AMD EPYC, Intel Xeon).", "rev-vdW-DF2 search for a saddle and its ends in our DFT code, with the learned potential PET-MAD choosing the steps, 3 runs (95 atoms): 620 to 904 s each on 16 vCPUs (AMD EPYC).", "rev-vdW-DF2 relaxation of a slab in our DFT code (90 atoms): 25 s on 16 vCPUs (AMD EPYC).", "rev-vdW-DF2 single point on a slab in our DFT code, with a search for lower electronic states, 3 runs (90 to 95 atoms): 59 to 474 s each on 16 vCPUs (AMD EPYC, Intel Xeon).", "r²SCAN+rVV10 single point on a slab in our DFT code, with a search for lower electronic states, 2 runs (90 to 95 atoms): 132 to 215 s each on 16 vCPUs (AMD EPYC).", "optB88-vdW single point on a slab in our DFT code, with a search for lower electronic states, 2 runs (90 to 95 atoms): 46 to 154 s each on 16 vCPUs (AMD EPYC, Intel Xeon).", "RPBE single point on a slab in our DFT code, with a search for lower electronic states, 2 runs (90 to 95 atoms): 38 to 77 s each on 16 vCPUs (AMD EPYC, Intel Xeon).", "searches for saddles and their ends with a learned potential, and not DFT (95 atoms): 20 s on one shared H100.", "rev-vdW-DF2 force constants of an adsorbate by finite differences in our DFT code (95 atoms): 650 s on 16 vCPUs (Intel Xeon)."]}